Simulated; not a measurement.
{"formula": "Ta5Te8", "space_group": "C2/m", "property": "band gap", "method": {"name": "HSE06, without phonons or spin–orbit coupling", "program": "dft", "known_error": "In our tests HSE06 left no gap in two magnets that are measured to have one of about 1 eV or more."}, "notes": ["The calculation keeps the crystal's symmetry, so it could miss a gap that needs orbitals or charges to order, or atoms to pair.", "Spin–orbit coupling, which is left out, can open a gap in a partly filled 4d or 5d shell.", "The remaining notes are on the crystal's structure and ground state.", "The magnetic orders were compared without spin–orbit coupling, which is strong on Ta, and can change which is lowest.", "r²SCAN+rVV10 can give a metal moments that are too large, or that the real one lacks, and can choose the wrong order."], "caution": "The crystal's structure or ground state is in some doubt; see the notes after the results.", "values": {"band_gap_eV": 0.0}, "structure": {"cell": {"a": 13.019, "b": 7.769, "c": 9.18, "beta": 134.25}, "sites": [["Ta", "2a", 0, 0, 0], ["Ta", "4h", 0, 0.3131, 0.5], ["Ta", "4i", 0.2923, 0, 0.5072], ["Te", "4i", 0.0102, 0, 0.7024], ["Te", "4i", 0.4169, 0, 0.1799], ["Te", "8j", 0.2046, 0.2619, 0.2405]], "relaxed_in": "r²SCAN+rVV10", "starting_structure": "a guess, made by putting other elements into another crystal's structure, and relaxing or resizing it with learned potentials"}, "ground_state": {"method": "r²SCAN+rVV10", "program": "dft", "energy_above_hull_meV_per_atom": 52, "band_gap_eV": 0.0, "band_gap_with_spin_orbit_eV": 0.0, "magnetic_order": "ferromagnetic", "kind_of_order_is_decided_in_this_method": false}, "notes_on_the_results": {"notes": ["Neither spin has a gap at the Fermi level in HSE06.", "The remaining notes are on the crystal's structure and ground state.", "The magnetic order is undecided, since the lowest states are too close to rank with confidence."]}, "run_times": {"this_property": ["HSE06 single point with band energies (13 atoms, 45 k-points, bands at 12 k-points, spin-polarised): 1.9 min on 16 vCPUs (AMD EPYC).", "HSE06 single point with band energies (13 atoms, 45 k-points, bands at 12 k-points, spin-polarised): 1.9 min on 32 vCPUs (AMD EPYC).", "PBEsol+U single point, 4 runs (13 atoms, 2×2×2 k-mesh, spin-polarised): 14 to 44 s each on 4 vCPUs (AMD EPYC), summing to 1.8 min.", "PBEsol+U search for the lowest filling of the orbitals (13 atoms, 2×2×2 k-mesh, spin-polarised, light settings): 4.8 min on 4 vCPUs (AMD EPYC).", "PBEsol+U single point (13 atoms, 2×2×2 k-mesh, spin-polarised): 22 s on 4 vCPUs (AMD EPYC).", "Together these used 2.0 vCPU-hours."]}}